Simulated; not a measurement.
{"series": "on bare Pt(111): SiH₂Cl₂ loses one Cl after another, the first as it arrives from the gas", "what_changes": "the number of ligands already lost", "about": "These values are gathered from the members' own records, and the series may have further members that aren't given here. A pair of members is compared in the methods that have both. The methods disagree on it if two put it in opposite orders, each by more than any stated margin, and it's otherwise too close to tell if one is within that margin. Signs are counted likewise. A percentage is null where the mean size is within the margin. Agreement between methods doesn't show that they're right.", "quantities": [{"quantity": "the reaction energy, in eV", "methods_and_checks": [{"for": ["0"], "about": "Plane-wave PAW DFT on slabs in the DFT code, with no zero-point terms. A learned potential proposed the structures, r²SCAN+rVV10 converged them, and any other method is a single point on those. This sort of step missed our check against measurements. Against 10 barriers from the gas to the dissociation of H₂, CH₄ and NH₃ on elemental metals, derived from experiments, r²SCAN+rVV10 was off by 0.34 eV on average (55% of their mean size), and too low in 9. Of 24 differences over 0.3 eV between those cases, r²SCAN+rVV10 had the right sign in 24, and was off by 0.26 eV (35%) on average. Most of the references are for a rigid face, where ours relaxes. That of H₂ on Ru is on the way in from the gas, where ours is a later saddle. No precursor was checked. RPBE has no dispersion term, so can put a state that dispersion binds, as it does a large adsorbed molecule, far too high. The methods' agreement is therefore also counted without it."}, {"for": ["1"], "about": "Plane-wave PAW DFT on slabs in the DFT code, with no zero-point terms. A learned potential proposed the structures, r²SCAN+rVV10 converged them, and any other method is a single point on those. This sort of step hasn't been checked against measurements. Where 17 of our saddles' energies from the gas were set against experiments, mostly for small molecules on silicon and metals, r²SCAN+rVV10 was off by 0.38 eV on average (70% of their mean size), and too low in 16. On the same structures the error was 0.30 eV (55%) in rev-vdW-DF2, 0.28 eV (51%) in RPBE. RPBE has no dispersion term, so can put a state that dispersion binds, as it does a large adsorbed molecule, far too high. The methods' agreement is therefore also counted without it."}], "members": [{"member": "0", "note": "Its own record lists a doubt.", "r²SCAN+rVV10": -1.57, "rev-vdW-DF2": -1.15, "RPBE": 0.18}, {"member": "1", "note": "Its own record lists a doubt. In RPBE another of its products lies lower.", "r²SCAN+rVV10": -0.05, "rev-vdW-DF2": 0.09, "RPBE": 0.32}], "agreement": {"margin": 0.03, "all methods but RPBE": {"on_each_member's_sign": {"agree": 1, "disagree": 1}, "on_each_pair's_order": {"agree": 1, "disagree": 0}}, "all methods": {"on_each_member's_sign": {"agree": 0, "disagree": 2}, "on_each_pair's_order": {"agree": 1, "disagree": 0}}, "rev-vdW-DF2 against r²SCAN+rVV10": {"on_each_member's_sign": {"agree": 1, "disagree": 1}, "on_each_pair's_order": {"agree": 1, "disagree": 0}, "mean_difference": 0.28, "mean_absolute_difference_as_percent_of_the_mean_size": 34.6, "mean_absolute_difference_in_changes_between_members_as_percent_of_their_mean_size": 18.4}, "RPBE against r²SCAN+rVV10": {"on_each_member's_sign": {"agree": 0, "disagree": 2}, "on_each_pair's_order": {"agree": 1, "disagree": 0}, "mean_difference": 1.06, "mean_absolute_difference_as_percent_of_the_mean_size": 130.9, "mean_absolute_difference_in_changes_between_members_as_percent_of_their_mean_size": 90.8}}}]}